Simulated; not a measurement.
{"material": "Ir on AlN(0001)", "family": "contacts to nitride semiconductors", "design": {"semiconductor": "AlN", "face": "(0001)", "contact": "Ir"}, "name": "Ir on AlN(0001)", "semiconductor": "AlN", "semiconductor_face": "(0001)", "contact": "Ir", "contact_structure": "fcc", "contact_space_group": "Fm-3m", "spin": "none, so any magnetic order is left out", "terminating_element": null, "segregated_element": null, "method": "Periodic cells of alternating semiconductor and contact, each with two interfaces and its own orientation of the contact, which takes the strain. The learned potential PET-MAD chose each cell's endings and arrangement. Our DFT code then relaxed all but the semiconductor's middle in r²SCAN (PAW, 480 eV). A barrier joins r²SCAN's Fermi level to the bulk's HSE06 band edges through the electrostatic potential in that middle, with spin–orbit coupling in the valence edge. It is the named face's, and the interface energy is the mean of that face's and the opposite one's. The interface energy is against the bulk semiconductor and the strained contact, whose strain energy is the learned potential's, at the chemical potentials given, which are in the middle of any range that is left free, and against the pure element for any added atoms. That with no reservoir has each cell at the potentials that favour it least, of those that the two crystals allow. A relaxation has settled once its forces are under 0.12 eV/Å and the next step promises under 0.03 eV, or once they are under 0.35 eV/Å and two steps have gained under 0.03 eV.", "check_against_measurements": {"summary": "This method failed its comparison with measurements on such contacts. Against published electron barriers of 13 contacts on GaN and AlN, it was 1.16 eV off (root mean square), though studies of n-type and p-type layers differ by more than that among themselves. Within one study, the difference between two contacts was 1.00 eV off, which is worse than the 0.42 eV of predicting none. AlGaN₂, BN, most compounds and interface energies are unchecked. That comparison came before the search was made to favour stoichiometric faces, and a rerun of most of its cases was still worse than predicting none. The calculated gaps of GaN and AlN are 3.15 and 5.61 eV, against a measured 3.43 (Liu et al., MRS Proceedings) and 6.02 (Physical Review B 82, 075208, 2010). So these values are this method's, and aren't known to be a real contact's.", "properties": {}}, "notes": ["on this polar face the barrier is rough, as the potential's slope in the semiconductor's middle is followed in a straight line to the face", "every interface is clean and at 0 K; the search lets the outer 3 to 4 Å of each crystal mix, which for a reactive metal can take up most or all of the contact, as that may be only 11 Å thick", "the search is short and can miss the lowest arrangement, and the barriers have no image lowering or band bending", "the k-mesh is shifted to leave out the zone's centre, so states at a band's very edge aren't sampled; a negative barrier means that the Fermi level lies in the band, and its size is rough", "VASP supplied the band edges' small steps from the k-mesh to the true extrema, and the spin–orbit shift", "in choosing the cells, any more or less N than a stoichiometric face has was priced at whichever end of the semiconductor's range of chemical potentials favours it least", "the search could add or remove outer atoms, so the element that meets the contact needn't be the one that usually ends this face"], "electron_barrier_eV": 3.4, "hole_barrier_eV": 2.21, "hse06_band_gap_eV": 5.61, "interface_energy_J_per_m2": 2.67, "interface_energy_with_no_reservoir_J_per_m2": 2.67, "values_are": "means over the cells", "cells_without_a_result": 0, "barrier_standard_error_eV": 0.22, "barrier_standard_error_is": "from these cells' scatter", "chemical_potentials_against_the_elements_eV": {"Al": -1.63, "N": -1.63, "Ir": 0.0}, "cells": [{"contact_face": "(111)", "contact_strains_percent": [-1.1, -1.1], "area_angstrom2": 25.1, "formula": "Al27Ir23N27", "electron_barrier_eV": 3.45, "hole_barrier_eV": 2.16, "interface_energy_J_per_m2": 2.48, "rough_electron_barrier_at_the_opposite_face_eV": 3.11, "k_mesh": [6, 6, 1], "largest_force_eV_per_angstrom": 0.086, "relaxation_settled": true, "thickest_mixed_layer_angstrom": 0.0, "contact_atoms": 23, "contact_atoms_over_3.6_angstrom_from_the_semiconductors": 16, "structure_from_the_learned_potential": {"lattice_angstrom": [[0.0, 5.38, 0.0], [-4.659, -2.69, 0.0], [-0.775, 1.355, 36.031]], "species": ["Ir", "Ir", "Ir", "Ir", "Ir", "Ir", "Ir", "N", "N", "N", "Al", "Al", "Al", "N", "N", "N", "Al", "Al", "Al", "N", "N", "N", "Al", "Al", "Al", "N", "N", "N", "Al", "Al", "Al", "N", "N", "N", "Al", "Al", "Al", "N", "N", "N", "Al", "Al", "Al", "N", "N", "N", "Al", "Al", "Al", "N", "N", "N", "Al", "Al", "Al", "N", "N", "N", "Al", "Al", "Al", "Ir", "Ir", "Ir", "Ir", "Ir", "Ir", "Ir", "Ir", "Ir", "Ir", "Ir", "Ir", "Ir", "Ir", "Ir", "Ir"], "cartesian_positions_angstrom": [[-0.752, 3.166, -14.365], [-0.823, 0.449, -14.367], [-3.093, -0.944, -14.364], [-3.108, 1.786, -14.335], [-1.551, 2.084, -12.21], [-3.626, 0.288, -12.208], [-4.148, -2.397, -12.209], [-3.125, 0.014, -10.219], [-1.559, 2.66, -10.219], [-4.633, 2.692, -10.217], [-1.553, 4.479, -9.741], [-4.659, -0.901, -9.648], [-3.105, 1.789, -9.627], [-1.553, -0.899, -7.815], [-0.0, 1.792, -7.756], [-3.107, 1.791, -7.746], [-3.1, -0.008, -7.172], [-1.552, 2.696, -7.172], [-0.009, -0.004, -7.172], [-3.101, -0.004, -5.275], [-0.005, -0.002, -5.275], [-1.553, 2.692, -5.275], [0.0, 1.793, -4.682], [-1.553, 4.481, -4.674], [-3.107, 1.792, -4.683], [0.0, 1.793, -2.781], [-1.553, 4.483, -2.781], [-3.106, 1.793, -2.781], [-3.106, 0.0, -2.193], [0.0, 0.0, -2.193], [-1.553, 2.69, -2.193], [-3.106, 0.0, -0.294], [0.0, 0.0, -0.294], [-1.553, 2.69, -0.294], [0.0, 1.793, 0.294], [-1.553, 4.483, 0.294], [-3.106, 1.793, 0.294], [0.0, 1.793, 2.193], [-1.553, 4.483, 2.193], [-3.106, 1.793, 2.193], [-3.106, 0.0, 2.781], [0.0, 0.0, 2.781], [-1.553, 2.69, 2.781], [-3.106, 0.002, 4.683], [0.0, -0.0, 4.683], [-1.553, 2.689, 4.683], [0.0, 1.794, 5.268], [-1.554, 4.483, 5.268], [-3.106, 1.794, 5.274], [-1.554, -0.896, 7.17], [0.001, 1.795, 7.172], [-3.106, 1.796, 7.185], [-3.105, -0.004, 7.758], [-1.548, 2.695, 7.758], [-0.006, 0.004, 7.757], [-3.105, -0.011, 9.669], [-0.012, 0.007, 9.669], [-1.543, 2.697, 9.67], [-3.107, 1.795, 10.272], [-0.0, 1.794, 10.316], [-1.554, -0.896, 10.328], [-3.111, -0.907, 12.714], [-0.778, 0.46, 12.713], [-0.763, 3.136, 12.713], [-3.105, 1.794, 12.798], [-1.546, 1.785, 14.967], [-3.88, -2.233, 14.973], [-3.891, 0.446, 14.968], [-1.554, 4.482, 14.963], [-2.323, 3.13, 17.168], [-0.01, 4.49, 17.169], [-2.334, 0.448, 17.165], [0.003, 1.803, 17.197], [-3.11, 1.793, 19.417], [-0.78, 3.141, 19.429], [-3.103, -0.895, 19.422], [-0.778, 0.453, 19.421]]}, "structure_relaxed_in_r2scan": {"lattice_angstrom": [[0.0, 5.38, 0.0], [-4.659, -2.69, 0.0], [-0.778, 1.335, 36.013]], "species": ["Ir", "Ir", "Ir", "Ir", "Ir", "Ir", "Ir", "N", "N", "N", "Al", "Al", "Al", "N", "N", "N", "Al", "Al", "Al", "N", "N", "N", "Al", "Al", "Al", "N", "N", "N", "Al", "Al", "Al", "N", "N", "N", "Al", "Al", "Al", "N", "N", "N", "Al", "Al", "Al", "N", "N", "N", "Al", "Al", "Al", "N", "N", "N", "Al", "Al", "Al", "N", "N", "N", "Al", "Al", "Al", "Ir", "Ir", "Ir", "Ir", "Ir", "Ir", "Ir", "Ir", "Ir", "Ir", "Ir", "Ir", "Ir", "Ir", "Ir", "Ir"], "cartesian_positions_angstrom": [[-0.764, 3.165, -14.365], [-0.803, 0.455, -14.36], [-3.093, -0.916, -14.364], [-3.108, 1.788, -14.326], [-1.552, 2.061, -12.208], [-3.647, 0.309, -12.209], [-4.109, -2.376, -12.207], [-3.134, 0.017, -10.207], [-1.556, 2.653, -10.206], [-4.627, 2.703, -10.21], [-1.553, 4.481, -9.745], [-4.659, -0.898, -9.637], [-3.106, 1.79, -9.619], [-1.552, -0.897, -7.81], [-0.0, 1.792, -7.743], [-3.106, 1.792, -7.736], [-3.099, -0.007, -7.169], [-1.551, 2.699, -7.169], [-0.009, -0.004, -7.169], [-3.101, -0.003, -5.272], [-0.006, -0.003, -5.272], [-1.552, 2.694, -5.272], [0.0, 1.793, -4.682], [-1.553, 4.482, -4.672], [-3.106, 1.793, -4.683], [0.0, 1.793, -2.781], [-1.553, 4.483, -2.781], [-3.106, 1.793, -2.781], [-3.106, 0.0, -2.193], [0.0, 0.0, -2.193], [-1.553, 2.69, -2.193], [-3.106, 0.0, -0.294], [0.0, 0.0, -0.294], [-1.553, 2.69, -0.294], [0.0, 1.793, 0.294], [-1.553, 4.483, 0.294], [-3.106, 1.793, 0.294], [0.0, 1.793, 2.193], [-1.553, 4.483, 2.193], [-3.106, 1.793, 2.193], [-3.106, 0.0, 2.781], [0.0, 0.0, 2.781], [-1.553, 2.69, 2.781], [-3.106, 0.001, 4.681], [0.001, -0.0, 4.681], [-1.554, 2.69, 4.681], [-0.0, 1.793, 5.268], [-1.553, 4.483, 5.267], [-3.106, 1.794, 5.273], [-1.554, -0.896, 7.166], [-0.001, 1.794, 7.167], [-3.107, 1.794, 7.179], [-3.106, -0.006, 7.759], [-1.548, 2.695, 7.76], [-0.007, 0.004, 7.76], [-3.107, -0.007, 9.663], [-0.008, 0.003, 9.665], [-1.548, 2.696, 9.665], [-3.107, 1.793, 10.257], [-0.001, 1.794, 10.308], [-1.555, -0.895, 10.317], [-3.108, -0.903, 12.737], [-0.778, 0.464, 12.736], [-0.765, 3.144, 12.731], [-3.1, 1.802, 12.783], [-1.544, 1.79, 14.968], [-3.876, -2.226, 14.969], [-3.888, 0.452, 14.964], [-1.551, 4.486, 14.954], [-2.322, 3.131, 17.184], [-0.007, 4.488, 17.186], [-2.33, 0.446, 17.183], [0.005, 1.804, 17.213], [-3.107, 1.786, 19.411], [-0.775, 3.132, 19.42], [-3.104, -0.902, 19.42], [-0.78, 0.445, 19.42]]}}, {"contact_face": "(111)", "contact_strains_percent": [0.8, 0.8], "area_angstrom2": 58.5, "formula": "Al63Ir54N63", "electron_barrier_eV": 3.44, "hole_barrier_eV": 2.17, "interface_energy_J_per_m2": 2.66, "rough_electron_barrier_at_the_opposite_face_eV": 3.03, "k_mesh": [4, 4, 1], "largest_force_eV_per_angstrom": 0.09, "relaxation_settled": true, "thickest_mixed_layer_angstrom": 0.0, "contact_atoms": 54, "contact_atoms_over_3.6_angstrom_from_the_semiconductors": 36, "structure_from_the_learned_potential": {"lattice_angstrom": [[-1.553, 8.069, 0.0], [-6.212, -5.38, 0.0], [-2.292, -4.332, 36.071]], "species": ["Ir", "Ir", "Ir", "Ir", "Ir", "Ir", "Ir", "Ir", "Ir", "Ir", "Ir", "Ir", "Ir", "Ir", "Ir", "Ir", "Ir", "Ir", "N", "N", "N", "N", "N", "N", "N", "Al", "Al", "Al", "Al", "Al", "Al", "Al", "N", "N", "N", "N", "N", "N", "N", "Al", "Al", "Al", "Al", "Al", "Al", "Al", "N", "N", "N", "N", "N", "N", "N", "Al", "Al", "Al", "Al", "Al", "Al", "Al", "N", "N", "N", "N", "N", "N", "N", "Al", "Al", "Al", "Al", "Al", "Al", "Al", "N", "N", "N", "N", "N", "N", "N", "Al", "Al", "Al", "Al", "Al", "Al", "Al", "N", "N", "N", "N", "N", "N", "N", "Al", "Al", "Al", "Al", "Al", "Al", "Al", "N", "N", "N", "N", "N", "N", "N", "Al", "Al", "Al", "Al", "Al", "Al", "Al", "N", "N", "N", "N", "N", "N", "N", "Al", "Al", "Al", "Al", "Al", "Al", "Al", "N", "N", "N", "N", "N", "N", "N", "Al", "Al", "Al", "Al", "Al", "Al", "Al", "Ir", "Ir", "Ir", "Ir", "Ir", "Ir", "Ir", "Ir", "Ir", "Ir", "Ir", "Ir", "Ir", "Ir", "Ir", "Ir", "Ir", "Ir", "Ir", "Ir", "Ir", "Ir", "Ir", "Ir", "Ir", "Ir", "Ir", "Ir", "Ir", "Ir", "Ir", "Ir", "Ir", "Ir", "Ir", "Ir"], "cartesian_positions_angstrom": [[-3.572, 3.277, -14.525], [-2.605, -2.055, -14.528], [-4.681, -3.93, -14.526], [-0.535, -0.384, -14.517], [-0.949, 2.407, -14.512], [-3.163, 0.65, -14.517], [-5.743, 1.49, -14.468], [-1.525, 5.029, -14.467], [-5.147, -1.157, -14.47], [-4.654, 4.48, -12.486], [-1.551, 0.889, -12.466], [-2.667, 6.099, -12.293], [-5.497, -2.676, -12.29], [-4.252, 1.948, -12.29], [-6.917, 2.655, -12.283], [-1.947, 3.432, -12.283], [-3.556, -0.719, -12.282], [-6.21, -0.005, -12.252], [-4.619, 2.633, -10.249], [-3.08, 5.436, -10.25], [-4.726, -2.703, -10.248], [-7.686, 2.716, -10.224], [-3.119, -0.088, -10.222], [-1.619, 2.738, -10.222], [-6.211, -0.004, -10.158], [-4.66, 4.479, -9.733], [-3.103, 1.738, -9.675], [-1.511, -0.873, -9.675], [-6.258, -3.568, -9.674], [-6.179, 1.785, -9.639], [-1.565, 4.509, -9.639], [-4.68, -0.928, -9.639], [-4.659, 4.481, -7.822], [-3.101, 1.773, -7.773], [-1.54, -0.884, -7.773], [-6.231, -3.584, -7.772], [-6.202, 1.796, -7.747], [-1.562, 4.489, -7.747], [-4.661, -0.909, -7.747], [-4.647, 2.689, -7.179], [-3.113, 5.388, -7.18], [-4.665, -2.702, -7.18], [-3.104, -0.011, -7.167], [-1.563, 2.691, -7.167], [-7.758, 2.695, -7.166], [-6.212, -0.001, -7.158], [-4.658, -2.698, -5.279], [-6.212, -0.001, -5.265], [-3.105, -0.003, -5.271], [-4.654, 2.693, -5.279], [0.001, 0.0, -5.27], [-1.555, 2.689, -5.271], [-3.113, 5.38, -5.28], [-6.214, -3.587, -4.678], [-1.557, 4.484, -4.681], [-4.659, -0.902, -4.681], [-6.209, 1.794, -4.681], [-1.553, -0.897, -4.678], [-3.106, 1.791, -4.678], [-4.659, 4.482, -4.677], [-6.212, -3.586, -2.781], [-1.553, 4.483, -2.781], [-4.659, -0.897, -2.781], [-6.212, 1.793, -2.781], [-1.553, -0.897, -2.781], [-3.106, 1.793, -2.781], [-4.659, 4.483, -2.781], [-4.659, -2.69, -2.193], [-6.212, 0.0, -2.193], [-3.106, 0.0, -2.193], [-4.659, 2.69, -2.193], [0.0, 0.0, -2.193], [-1.553, 2.69, -2.193], [-3.106, 5.38, -2.193], [-4.659, -2.69, -0.294], [-6.212, 0.0, -0.294], [-3.106, 0.0, -0.294], [-4.659, 2.69, -0.294], [0.0, 0.0, -0.294], [-1.553, 2.69, -0.294], [-3.106, 5.38, -0.294], [-6.212, -3.586, 0.294], [-1.553, 4.483, 0.294], [-4.659, -0.897, 0.294], [-6.212, 1.793, 0.294], [-1.553, -0.897, 0.294], [-3.106, 1.793, 0.294], [-4.659, 4.483, 0.294], [-6.212, -3.586, 2.193], [-1.553, 4.483, 2.193], [-4.659, -0.897, 2.193], [-6.212, 1.793, 2.193], [-1.553, -0.897, 2.193], [-3.106, 1.793, 2.193], [-4.659, 4.483, 2.193], [-4.659, -2.69, 2.781], [-6.212, 0.0, 2.781], [-3.106, 0.0, 2.781], [-4.659, 2.69, 2.781], [0.0, 0.0, 2.781], [-1.553, 2.69, 2.781], [-3.106, 5.38, 2.781], [-4.659, -2.689, 4.683], [-6.21, -0.001, 4.683], [-3.106, 0.0, 4.684], [-4.658, 2.691, 4.684], [-0.001, 0.0, 4.682], [-1.553, 2.69, 4.686], [-3.106, 5.38, 4.684], [-6.21, -3.587, 5.269], [-1.552, 4.486, 5.269], [-4.658, -0.896, 5.272], [-6.212, 1.793, 5.266], [-1.553, -0.896, 5.27], [-3.107, 1.792, 5.271], [-4.66, 4.484, 5.271], [-6.213, 1.794, 7.166], [-1.552, 4.49, 7.175], [-6.205, -3.586, 7.174], [-1.552, -0.896, 7.175], [-4.663, 4.485, 7.178], [-3.107, 1.79, 7.18], [-4.656, -0.894, 7.182], [-1.549, 2.693, 7.743], [-4.665, 2.689, 7.754], [-3.11, 5.381, 7.755], [-6.208, 0.009, 7.758], [-7.762, 2.689, 7.757], [-3.1, -0.004, 7.764], [-4.66, -2.685, 7.765], [-1.544, 2.696, 9.637], [-4.668, 2.683, 9.66], [-3.119, 5.376, 9.666], [-7.763, 2.687, 9.663], [-6.206, 0.013, 9.67], [-3.094, -0.01, 9.689], [-4.663, -2.679, 9.693], [-3.091, 1.801, 10.263], [-1.559, 4.491, 10.268], [-6.222, -3.584, 10.293], [-4.676, 4.459, 10.3], [-1.527, -0.911, 10.317], [-4.661, -0.874, 10.321], [-6.22, 1.798, 10.339], [-1.768, 6.705, 12.702], [-4.894, -2.226, 12.699], [-5.378, 0.45, 12.699], [-2.785, -0.465, 12.698], [-5.907, 3.131, 12.714], [-3.847, 4.89, 12.738], [-0.73, 1.362, 12.742], [-1.275, 4.033, 12.761], [-3.297, 2.227, 12.765], [-3.32, -1.943, 14.895], [-5.894, -1.062, 14.92], [-3.863, 0.754, 14.918], [-1.258, -0.182, 14.92], [-5.41, -3.762, 14.926], [-4.362, 3.452, 14.932], [-2.255, 5.224, 14.944], [-6.427, 1.645, 14.945], [-1.769, 2.524, 14.951], [-2.802, 3.727, 17.117], [-4.875, 1.955, 17.117], [-2.298, 1.024, 17.095], [-6.925, 0.141, 17.124], [-4.346, -0.748, 17.121], [-3.331, 6.404, 17.118], [-6.422, -2.548, 17.118], [-5.405, 4.643, 17.099], [-7.483, 2.831, 17.115], [-3.325, 2.23, 19.349], [-5.391, 0.432, 19.363], [-2.801, -0.447, 19.354], [-1.263, 4.03, 19.359], [-4.879, -2.255, 19.354], [-3.843, 4.936, 19.351], [-0.742, 1.344, 19.349], [-5.902, 3.132, 19.349], [-1.766, 6.731, 19.359]]}, "structure_relaxed_in_r2scan": {"lattice_angstrom": [[-1.553, 8.069, 0.0], [-6.212, -5.38, 0.0], [-2.298, -4.353, 36.047]], "species": ["Ir", "Ir", "Ir", "Ir", "Ir", "Ir", "Ir", "Ir", "Ir", "Ir", "Ir", "Ir", "Ir", "Ir", "Ir", "Ir", "Ir", "Ir", "N", "N", "N", "N", "N", "N", "N", "Al", "Al", "Al", "Al", "Al", "Al", "Al", "N", "N", "N", "N", "N", "N", "N", "Al", "Al", "Al", "Al", "Al", "Al", "Al", "N", "N", "N", "N", "N", "N", "N", "Al", "Al", "Al", "Al", "Al", "Al", "Al", "N", "N", "N", "N", "N", "N", "N", "Al", "Al", "Al", "Al", "Al", "Al", "Al", "N", "N", "N", "N", "N", "N", "N", "Al", "Al", "Al", "Al", "Al", "Al", "Al", "N", "N", "N", "N", "N", "N", "N", "Al", "Al", "Al", "Al", "Al", "Al", "Al", "N", "N", "N", "N", "N", "N", "N", "Al", "Al", "Al", "Al", "Al", "Al", "Al", "N", "N", "N", "N", "N", "N", "N", "Al", "Al", "Al", "Al", "Al", "Al", "Al", "N", "N", "N", "N", "N", "N", "N", "Al", "Al", "Al", "Al", "Al", "Al", "Al", "Ir", "Ir", "Ir", "Ir", "Ir", "Ir", "Ir", "Ir", "Ir", "Ir", "Ir", "Ir", "Ir", "Ir", "Ir", "Ir", "Ir", "Ir", "Ir", "Ir", "Ir", "Ir", "Ir", "Ir", "Ir", "Ir", "Ir", "Ir", "Ir", "Ir", "Ir", "Ir", "Ir", "Ir", "Ir", "Ir"], "cartesian_positions_angstrom": [[-3.578, 3.287, -14.5], [-2.609, -2.059, -14.493], [-4.674, -3.933, -14.499], [-0.537, -0.361, -14.491], [-0.956, 2.407, -14.483], [-3.143, 0.653, -14.48], [-5.74, 1.495, -14.452], [-1.529, 5.044, -14.453], [-5.15, -1.158, -14.45], [-4.656, 4.462, -12.457], [-1.554, 0.886, -12.419], [-2.663, 6.096, -12.278], [-5.516, -2.68, -12.284], [-4.245, 1.915, -12.28], [-6.904, 2.653, -12.274], [-1.959, 3.432, -12.262], [-3.551, -0.745, -12.264], [-6.216, -0.012, -12.255], [-4.622, 2.642, -10.238], [-3.078, 5.439, -10.228], [-4.722, -2.698, -10.235], [-7.693, 2.717, -10.215], [-3.12, -0.078, -10.211], [-1.612, 2.742, -10.206], [-6.212, 0.0, -10.155], [-4.657, 4.486, -9.712], [-3.104, 1.752, -9.676], [-1.516, -0.873, -9.673], [-6.25, -3.567, -9.674], [-6.184, 1.787, -9.645], [-1.561, 4.514, -9.64], [-4.681, -0.92, -9.643], [-4.659, 4.483, -7.806], [-3.101, 1.776, -7.769], [-1.54, -0.882, -7.767], [-6.23, -3.583, -7.768], [-6.203, 1.796, -7.747], [-1.559, 4.491, -7.742], [-4.662, -0.907, -7.745], [-4.648, 2.689, -7.178], [-3.11, 5.39, -7.177], [-4.666, -2.7, -7.178], [-3.104, -0.009, -7.166], [-1.562, 2.692, -7.166], [-7.758, 2.696, -7.165], [-6.211, 0.0, -7.157], [-4.658, -2.697, -5.279], [-6.211, 0.0, -5.263], [-3.106, -0.002, -5.27], [-4.653, 2.694, -5.279], [0.002, 0.001, -5.269], [-1.555, 2.69, -5.27], [-3.113, 5.383, -5.278], [-6.214, -3.586, -4.678], [-1.557, 4.485, -4.681], [-4.658, -0.901, -4.68], [-6.208, 1.795, -4.68], [-1.552, -0.895, -4.678], [-3.105, 1.792, -4.678], [-4.659, 4.483, -4.677], [-6.212, -3.586, -2.781], [-1.553, 4.483, -2.781], [-4.659, -0.897, -2.781], [-6.212, 1.793, -2.781], [-1.553, -0.897, -2.781], [-3.106, 1.793, -2.781], [-4.659, 4.483, -2.781], [-4.659, -2.69, -2.193], [-6.212, 0.0, -2.193], [-3.106, 0.0, -2.193], [-4.659, 2.69, -2.193], [0.0, 0.0, -2.193], [-1.553, 2.69, -2.193], [-3.106, 5.38, -2.193], [-4.659, -2.69, -0.294], [-6.212, 0.0, -0.294], [-3.106, 0.0, -0.294], [-4.659, 2.69, -0.294], [0.0, 0.0, -0.294], [-1.553, 2.69, -0.294], [-3.106, 5.38, -0.294], [-6.212, -3.586, 0.294], [-1.553, 4.483, 0.294], [-4.659, -0.897, 0.294], [-6.212, 1.793, 0.294], [-1.553, -0.897, 0.294], [-3.106, 1.793, 0.294], [-4.659, 4.483, 0.294], [-6.212, -3.586, 2.193], [-1.553, 4.483, 2.193], [-4.659, -0.897, 2.193], [-6.212, 1.793, 2.193], [-1.553, -0.897, 2.193], [-3.106, 1.793, 2.193], [-4.659, 4.483, 2.193], [-4.659, -2.69, 2.781], [-6.212, 0.0, 2.781], [-3.106, 0.0, 2.781], [-4.659, 2.69, 2.781], [0.0, 0.0, 2.781], [-1.553, 2.69, 2.781], [-3.106, 5.38, 2.781], [-4.658, -2.689, 4.68], [-6.21, -0.003, 4.68], [-3.106, -0.003, 4.68], [-4.658, 2.689, 4.68], [-0.001, -0.001, 4.679], [-1.553, 2.688, 4.682], [-3.108, 5.378, 4.681], [-6.209, -3.588, 5.268], [-1.553, 4.484, 5.268], [-4.657, -0.898, 5.274], [-6.212, 1.791, 5.264], [-1.554, -0.898, 5.269], [-3.106, 1.789, 5.27], [-4.661, 4.482, 5.271], [-6.212, 1.789, 7.157], [-1.553, 4.486, 7.168], [-6.206, -3.589, 7.168], [-1.554, -0.901, 7.171], [-4.664, 4.482, 7.175], [-3.107, 1.783, 7.172], [-4.655, -0.899, 7.182], [-1.551, 2.688, 7.743], [-4.665, 2.683, 7.753], [-3.11, 5.375, 7.759], [-6.21, 0.005, 7.76], [-7.76, 2.684, 7.753], [-3.099, -0.008, 7.773], [-4.662, -2.69, 7.773], [-1.551, 2.688, 9.628], [-4.665, 2.677, 9.646], [-3.113, 5.367, 9.665], [-7.756, 2.682, 9.647], [-6.212, 0.007, 9.663], [-3.09, -0.011, 9.7], [-4.668, -2.69, 9.7], [-3.095, 1.804, 10.266], [-1.553, 4.475, 10.264], [-6.235, -3.6, 10.285], [-4.671, 4.453, 10.29], [-1.514, -0.919, 10.309], [-4.667, -0.878, 10.313], [-6.215, 1.798, 10.326], [-1.771, 6.729, 12.718], [-4.883, -2.217, 12.724], [-5.377, 0.47, 12.719], [-2.795, -0.429, 12.709], [-5.91, 3.143, 12.731], [-3.844, 4.919, 12.737], [-0.725, 1.373, 12.739], [-1.263, 4.058, 12.762], [-3.297, 2.254, 12.758], [-3.318, -1.93, 14.899], [-5.894, -1.052, 14.926], [-3.847, 0.767, 14.933], [-1.256, -0.162, 14.921], [-5.407, -3.744, 14.93], [-4.36, 3.453, 14.93], [-2.27, 5.228, 14.942], [-6.43, 1.643, 14.939], [-1.764, 2.536, 14.948], [-2.809, 3.728, 17.14], [-4.875, 1.946, 17.136], [-2.292, 1.031, 17.128], [-6.932, 0.137, 17.136], [-4.346, -0.753, 17.147], [-3.333, 6.41, 17.142], [-6.43, -2.546, 17.142], [-5.402, 4.643, 17.124], [-7.471, 2.831, 17.134], [-3.333, 2.226, 19.35], [-5.399, 0.427, 19.362], [-2.803, -0.458, 19.36], [-1.259, 4.017, 19.362], [-4.881, -2.267, 19.354], [-3.847, 4.928, 19.347], [-0.743, 1.333, 19.349], [-5.916, 3.116, 19.352], [-1.767, 6.711, 19.359]]}}, {"contact_face": "(100)", "contact_strains_percent": [-0.0, -1.1], "area_angstrom2": 58.5, "formula": "Al63Ir55N63", "electron_barrier_eV": 3.9, "hole_barrier_eV": 1.71, "interface_energy_J_per_m2": 2.64, "rough_electron_barrier_at_the_opposite_face_eV": 3.19, "k_mesh": [6, 4, 1], "largest_force_eV_per_angstrom": 0.096, "relaxation_settled": true, "thickest_mixed_layer_angstrom": 0.0, "contact_atoms": 55, "contact_atoms_over_3.6_angstrom_from_the_semiconductors": 40, "structure_from_the_learned_potential": {"lattice_angstrom": [[0.0, 5.38, 0.0], [-10.871, -2.69, 0.0], [5.237, 1.334, 36.455]], "species": ["Ir", "Ir", "Ir", "Ir", "Ir", "Ir", "Ir", "Ir", "Ir", "Ir", "Ir", "Ir", "Ir", "Ir", "Ir", "N", "N", "N", "N", "N", "N", "N", "Al", "Al", "Al", "Al", "Al", "Al", "Al", "N", "N", "N", "N", "N", "N", "N", "Al", "Al", "Al", "Al", "Al", "Al", "Al", "N", "N", "N", "N", "N", "N", "N", "Al", "Al", "Al", "Al", "Al", "Al", "Al", "N", "N", "N", "N", "N", "N", "N", "Al", "Al", "Al", "Al", "Al", "Al", "Al", "N", "N", "N", "N", "N", "N", "N", "Al", "Al", "Al", "Al", "Al", "Al", "Al", "N", "N", "N", "N", "N", "N", "N", "Al", "Al", "Al", "Al", "Al", "Al", "Al", "N", "N", "N", "N", "N", "N", "N", "Al", "Al", "Al", "Al", "Al", "Al", "Al", "N", "N", "N", "N", "N", "N", "N", "Al", "Al", "Al", "Al", "Al", "Al", "Al", "N", "N", "N", "N", "N", "N", "N", "Al", "Al", "Al", "Al", "Al", "Al", "Al", "Ir", "Ir", "Ir", "Ir", "Ir", "Ir", "Ir", "Ir", "Ir", "Ir", "Ir", "Ir", "Ir", "Ir", "Ir", "Ir", "Ir", "Ir", "Ir", "Ir", "Ir", "Ir", "Ir", "Ir", "Ir", "Ir", "Ir", "Ir", "Ir", "Ir", "Ir", "Ir", "Ir", "Ir", "Ir", "Ir", "Ir", "Ir", "Ir", "Ir"], "cartesian_positions_angstrom": [[-4.057, 4.053, -14.095], [-6.812, 1.363, -14.096], [-6.797, -1.332, -14.091], [-4.072, 1.358, -14.093], [-1.332, 4.055, -14.085], [-9.536, 1.366, -14.085], [-9.535, -1.325, -14.064], [-1.336, 1.364, -14.064], [-10.87, -2.691, -12.266], [-2.768, 0.015, -12.218], [-8.102, 2.705, -12.216], [-2.559, 2.706, -12.219], [-8.31, 0.016, -12.22], [-5.563, 0.009, -12.2], [-5.305, 2.699, -12.199], [-9.257, -0.003, -10.31], [-1.613, 2.686, -10.308], [-10.87, 2.671, -10.247], [-6.159, -0.002, -10.176], [-4.711, 2.687, -10.175], [-3.081, -0.006, -10.16], [-7.79, 2.684, -10.159], [-10.871, -0.875, -9.799], [-1.548, 4.457, -9.676], [-9.323, 1.767, -9.676], [-7.742, -0.906, -9.643], [-3.13, 1.784, -9.642], [-4.634, -0.909, -9.623], [-6.237, 1.781, -9.622], [-10.871, -0.885, -7.858], [-9.328, 1.786, -7.78], [-1.544, 4.476, -7.78], [-7.759, -0.895, -7.758], [-3.112, 1.794, -7.757], [-4.65, -0.902, -7.737], [-6.222, 1.788, -7.737], [-0.0, 0.013, -7.198], [-1.544, 2.686, -7.186], [-9.327, -0.004, -7.186], [-3.095, -0.005, -7.162], [-7.777, 2.686, -7.163], [-4.664, 2.685, -7.148], [-6.208, -0.005, -7.148], [-9.324, -0.002, -5.286], [-6.213, -0.004, -5.261], [-7.771, 2.688, -5.27], [-3.1, -0.002, -5.27], [-4.658, 2.686, -5.261], [-0.0, 0.007, -5.293], [-1.547, 2.688, -5.286], [-0.0, 1.792, -4.678], [-7.77, -0.898, -4.678], [-9.324, 1.792, -4.683], [-4.656, -0.898, -4.674], [-6.215, 1.792, -4.674], [-1.548, 4.482, -4.683], [-3.101, 1.792, -4.678], [0.0, 1.793, -2.781], [-7.765, -0.897, -2.781], [-9.318, 1.793, -2.781], [-4.659, -0.897, -2.781], [-6.212, 1.793, -2.781], [-1.553, 4.483, -2.781], [-3.106, 1.793, -2.781], [-9.318, 0.0, -2.193], [-6.212, 0.0, -2.193], [-7.765, 2.69, -2.193], [-3.106, 0.0, -2.193], [-4.659, 2.69, -2.193], [0.0, 0.0, -2.193], [-1.553, 2.69, -2.193], [-9.318, 0.0, -0.294], [-6.212, 0.0, -0.294], [-7.765, 2.69, -0.294], [-3.106, 0.0, -0.294], [-4.659, 2.69, -0.294], [0.0, 0.0, -0.294], [-1.553, 2.69, -0.294], [0.0, 1.793, 0.294], [-7.765, -0.897, 0.294], [-9.318, 1.793, 0.294], [-4.659, -0.897, 0.294], [-6.212, 1.793, 0.294], [-1.553, 4.483, 0.294], [-3.106, 1.793, 0.294], [0.0, 1.793, 2.193], [-7.765, -0.897, 2.193], [-9.318, 1.793, 2.193], [-4.659, -0.897, 2.193], [-6.212, 1.793, 2.193], [-1.553, 4.483, 2.193], [-3.106, 1.793, 2.193], [-9.318, 0.0, 2.781], [-6.212, 0.0, 2.781], [-7.765, 2.69, 2.781], [-3.106, 0.0, 2.781], [-4.659, 2.69, 2.781], [0.0, 0.0, 2.781], [-1.553, 2.69, 2.781], [-9.318, -0.001, 4.683], [-6.212, -0.001, 4.682], [-7.765, 2.689, 4.682], [-3.106, -0.001, 4.68], [-4.659, 2.689, 4.683], [-0.0, -0.001, 4.68], [-1.553, 2.689, 4.684], [0.0, 1.791, 5.272], [-7.764, -0.898, 5.272], [-9.319, 1.794, 5.271], [-4.658, -0.896, 5.271], [-6.213, 1.792, 5.271], [-1.553, 4.485, 5.271], [-3.107, 1.791, 5.272], [-9.32, 1.795, 7.174], [-1.553, 4.488, 7.174], [-4.656, -0.894, 7.174], [-3.106, 1.789, 7.175], [-6.214, 1.792, 7.175], [0.0, 1.789, 7.175], [-7.763, -0.898, 7.175], [-1.553, 2.693, 7.751], [-4.659, 2.691, 7.755], [-9.318, 0.001, 7.756], [-7.767, 2.688, 7.763], [-6.21, -0.002, 7.764], [-0.001, 5.376, 7.774], [-3.104, -0.003, 7.774], [-1.554, 2.694, 9.645], [-4.658, 2.69, 9.653], [-9.321, 0.001, 9.654], [-6.213, -0.006, 9.672], [-7.765, 2.684, 9.671], [-10.869, 2.682, 9.69], [-3.107, -0.008, 9.691], [-0.005, 1.808, 10.275], [-3.104, 1.808, 10.275], [-7.77, -0.895, 10.29], [-6.21, 1.795, 10.29], [-4.659, -0.912, 10.329], [-9.318, 1.778, 10.329], [-1.553, 4.461, 10.354], [-0.206, 4.048, 12.717], [-2.904, 4.048, 12.717], [-8.37, 1.36, 12.738], [-5.609, 4.051, 12.739], [-8.332, -1.325, 12.766], [-5.646, 1.363, 12.765], [-0.188, 1.368, 12.785], [-2.917, 1.367, 12.784], [-1.555, 2.7, 14.601], [-9.699, 0.006, 14.604], [-7.001, 2.683, 14.603], [-4.283, 2.694, 14.601], [-6.981, -0.005, 14.604], [-9.715, 2.677, 14.609], [-1.555, -0.013, 14.61], [-4.267, -0.011, 14.607], [-5.632, 1.34, 16.546], [-8.353, 1.338, 16.555], [-0.198, 4.029, 16.566], [-2.916, 4.028, 16.558], [-5.632, 4.027, 16.552], [-8.348, -1.35, 16.545], [-0.196, 1.344, 16.544], [-2.912, 1.344, 16.536], [-6.988, 2.688, 18.484], [-9.703, 2.699, 18.496], [-1.563, 0.0, 18.496], [-4.278, 0.005, 18.487], [-6.99, 0.005, 18.487], [-9.705, -0.001, 18.495], [-1.564, 2.698, 18.495], [-4.278, 2.688, 18.483], [-8.353, -1.338, 20.421], [-0.21, 1.352, 20.424], [-2.924, 1.348, 20.429], [-5.634, 1.349, 20.445], [-8.344, 1.348, 20.431], [-0.188, 4.042, 20.426], [-2.915, 4.041, 20.422], [-5.634, 4.042, 20.434]]}, "structure_relaxed_in_r2scan": {"lattice_angstrom": [[0.0, 5.38, 0.0], [-10.871, -2.69, 0.0], [5.229, 1.323, 36.415]], "species": ["Ir", "Ir", "Ir", "Ir", "Ir", "Ir", "Ir", "Ir", "Ir", "Ir", "Ir", "Ir", "Ir", "Ir", "Ir", "N", "N", "N", "N", "N", "N", "N", "Al", "Al", "Al", "Al", "Al", "Al", "Al", "N", "N", "N", "N", "N", "N", "N", "Al", "Al", "Al", "Al", "Al", "Al", "Al", "N", "N", "N", "N", "N", "N", "N", "Al", "Al", "Al", "Al", "Al", "Al", "Al", "N", "N", "N", "N", "N", "N", "N", "Al", "Al", "Al", "Al", "Al", "Al", "Al", "N", "N", "N", "N", "N", "N", "N", "Al", "Al", "Al", "Al", "Al", "Al", "Al", "N", "N", "N", "N", "N", "N", "N", "Al", "Al", "Al", "Al", "Al", "Al", "Al", "N", "N", "N", "N", "N", "N", "N", "Al", "Al", "Al", "Al", "Al", "Al", "Al", "N", "N", "N", "N", "N", "N", "N", "Al", "Al", "Al", "Al", "Al", "Al", "Al", "N", "N", "N", "N", "N", "N", "N", "Al", "Al", "Al", "Al", "Al", "Al", "Al", "Ir", "Ir", "Ir", "Ir", "Ir", "Ir", "Ir", "Ir", "Ir", "Ir", "Ir", "Ir", "Ir", "Ir", "Ir", "Ir", "Ir", "Ir", "Ir", "Ir", "Ir", "Ir", "Ir", "Ir", "Ir", "Ir", "Ir", "Ir", "Ir", "Ir", "Ir", "Ir", "Ir", "Ir", "Ir", "Ir", "Ir", "Ir", "Ir", "Ir"], "cartesian_positions_angstrom": [[-4.057, 4.061, -14.062], [-6.81, 1.378, -14.064], [-6.799, -1.306, -14.056], [-4.065, 1.384, -14.058], [-1.332, 4.064, -14.066], [-9.53, 1.378, -14.064], [-9.53, -1.314, -14.047], [-1.333, 1.377, -14.045], [-10.868, -2.685, -12.254], [-2.763, 0.034, -12.21], [-8.102, 2.723, -12.208], [-2.6, 2.726, -12.216], [-8.267, 0.039, -12.214], [-5.522, 0.034, -12.201], [-5.344, 2.719, -12.199], [-9.25, -0.004, -10.292], [-1.621, 2.686, -10.293], [-10.872, 2.672, -10.236], [-6.158, -0.007, -10.178], [-4.716, 2.683, -10.176], [-3.08, -0.01, -10.15], [-7.793, 2.681, -10.148], [-10.871, -0.869, -9.804], [-1.548, 4.455, -9.68], [-9.324, 1.765, -9.68], [-7.742, -0.91, -9.645], [-3.13, 1.78, -9.647], [-4.632, -0.915, -9.628], [-6.241, 1.774, -9.628], [-10.871, -0.888, -7.846], [-9.328, 1.785, -7.77], [-1.544, 4.475, -7.771], [-7.757, -0.898, -7.747], [-3.115, 1.791, -7.748], [-4.65, -0.906, -7.731], [-6.222, 1.784, -7.731], [-0.001, 0.011, -7.202], [-1.544, 2.685, -7.19], [-9.328, -0.005, -7.19], [-3.095, -0.007, -7.166], [-7.777, 2.683, -7.166], [-4.664, 2.682, -7.15], [-6.208, -0.008, -7.15], [-9.324, -0.004, -5.283], [-6.212, -0.005, -5.258], [-7.77, 2.687, -5.268], [-3.101, -0.003, -5.268], [-4.659, 2.685, -5.258], [-0.0, 0.007, -5.291], [-1.547, 2.686, -5.283], [-0.0, 1.792, -4.68], [-7.77, -0.899, -4.68], [-9.324, 1.792, -4.686], [-4.656, -0.899, -4.676], [-6.216, 1.791, -4.676], [-1.547, 4.481, -4.686], [-3.101, 1.791, -4.68], [0.0, 1.793, -2.781], [-7.765, -0.897, -2.781], [-9.318, 1.793, -2.781], [-4.659, -0.897, -2.781], [-6.212, 1.793, -2.781], [-1.553, 4.483, -2.781], [-3.106, 1.793, -2.781], [-9.318, 0.0, -2.193], [-6.212, 0.0, -2.193], [-7.765, 2.69, -2.193], [-3.106, 0.0, -2.193], [-4.659, 2.69, -2.193], [0.0, 0.0, -2.193], [-1.553, 2.69, -2.193], [-9.318, 0.0, -0.294], [-6.212, 0.0, -0.294], [-7.765, 2.69, -0.294], [-3.106, 0.0, -0.294], [-4.659, 2.69, -0.294], [0.0, 0.0, -0.294], [-1.553, 2.69, -0.294], [0.0, 1.793, 0.294], [-7.765, -0.897, 0.294], [-9.318, 1.793, 0.294], [-4.659, -0.897, 0.294], [-6.212, 1.793, 0.294], [-1.553, 4.483, 0.294], [-3.106, 1.793, 0.294], [0.0, 1.793, 2.193], [-7.765, -0.897, 2.193], [-9.318, 1.793, 2.193], [-4.659, -0.897, 2.193], [-6.212, 1.793, 2.193], [-1.553, 4.483, 2.193], [-3.106, 1.793, 2.193], [-9.318, 0.0, 2.781], [-6.212, 0.0, 2.781], [-7.765, 2.69, 2.781], [-3.106, 0.0, 2.781], [-4.659, 2.69, 2.781], [0.0, 0.0, 2.781], [-1.553, 2.69, 2.781], [-9.317, -0.004, 4.678], [-6.21, -0.004, 4.676], [-7.765, 2.686, 4.677], [-3.105, -0.004, 4.676], [-4.658, 2.686, 4.678], [0.0, -0.004, 4.676], [-1.552, 2.686, 4.678], [0.001, 1.787, 5.275], [-7.763, -0.901, 5.274], [-9.318, 1.789, 5.274], [-4.657, -0.9, 5.274], [-6.212, 1.788, 5.273], [-1.552, 4.48, 5.275], [-3.105, 1.787, 5.275], [-9.317, 1.786, 7.169], [-1.551, 4.476, 7.171], [-4.656, -0.904, 7.169], [-3.103, 1.781, 7.171], [-6.21, 1.784, 7.169], [0.002, 1.781, 7.171], [-7.762, -0.906, 7.169], [-1.551, 2.683, 7.762], [-4.656, 2.682, 7.761], [-9.316, -0.008, 7.762], [-7.763, 2.68, 7.766], [-6.209, -0.01, 7.766], [0.002, 5.367, 7.774], [-3.103, -0.013, 7.774], [-1.55, 2.678, 9.652], [-4.65, 2.676, 9.652], [-9.32, -0.013, 9.654], [-6.214, -0.016, 9.665], [-7.755, 2.673, 9.664], [-10.863, 2.67, 9.681], [-3.105, -0.019, 9.682], [0.002, 1.788, 10.271], [-3.1, 1.789, 10.272], [-7.767, -0.91, 10.283], [-6.2, 1.779, 10.282], [-4.662, -0.924, 10.31], [-9.305, 1.767, 10.31], [-1.548, 4.451, 10.327], [-0.217, 4.054, 12.745], [-2.913, 4.051, 12.736], [-8.365, 1.376, 12.758], [-5.622, 4.064, 12.752], [-8.344, -1.308, 12.763], [-5.646, 1.38, 12.771], [-0.192, 1.376, 12.785], [-2.926, 1.376, 12.787], [-1.559, 2.715, 14.607], [-9.712, 0.031, 14.607], [-6.995, 2.708, 14.604], [-4.278, 2.715, 14.607], [-6.994, 0.017, 14.604], [-9.713, 2.696, 14.602], [-1.559, 0.013, 14.602], [-4.277, 0.009, 14.603], [-5.634, 1.36, 16.557], [-8.353, 1.359, 16.57], [-0.2, 4.053, 16.575], [-2.918, 4.054, 16.57], [-5.638, 4.05, 16.572], [-8.36, -1.332, 16.564], [-0.204, 1.36, 16.565], [-2.916, 1.362, 16.563], [-6.991, 2.699, 18.485], [-9.702, 2.708, 18.494], [-1.57, 0.01, 18.492], [-4.282, 0.015, 18.486], [-6.991, 0.015, 18.488], [-9.703, 0.01, 18.5], [-1.571, 2.711, 18.497], [-4.282, 2.701, 18.487], [-8.361, -1.331, 20.428], [-0.208, 1.359, 20.415], [-2.924, 1.356, 20.42], [-5.636, 1.358, 20.424], [-8.349, 1.358, 20.418], [-0.196, 4.052, 20.411], [-2.914, 4.051, 20.426], [-5.638, 4.05, 20.431]]}}, {"contact_face": "(110)", "contact_strains_percent": [1.0, -1.1], "area_angstrom2": 41.8, "formula": "Al45Ir40N45", "electron_barrier_eV": 2.81, "hole_barrier_eV": 2.79, "interface_energy_J_per_m2": 2.91, "rough_electron_barrier_at_the_opposite_face_eV": 3.44, "k_mesh": [6, 4, 1], "largest_force_eV_per_angstrom": 0.043, "relaxation_settled": true, "thickest_mixed_layer_angstrom": 0.0, "contact_atoms": 40, "contact_atoms_over_3.6_angstrom_from_the_semiconductors": 25, "structure_from_the_learned_potential": {"lattice_angstrom": [[0.0, 5.38, 0.0], [-7.765, -2.69, 0.0], [-1.526, -1.096, 36.563]], "species": ["Ir", "Ir", "Ir", "Ir", "Ir", "Ir", "Ir", "Ir", "Ir", "Ir", "Ir", "Ir", "N", "N", "N", "N", "N", "Al", "Al", "Al", "Al", "Al", "N", "N", "N", "N", "N", "Al", "Al", "Al", "Al", "Al", "N", "N", "N", "N", "N", "Al", "Al", "Al", "Al", "Al", "N", "N", "N", "N", "N", "Al", "Al", "Al", "Al", "Al", "N", "N", "N", "N", "N", "Al", "Al", "Al", "Al", "Al", "N", "N", "N", "N", "N", "Al", "Al", "Al", "Al", "Al", "N", "N", "N", "N", "N", "Al", "Al", "Al", "Al", "Al", "N", "N", "N", "N", "N", "Al", "Al", "Al", "Al", "Al", "N", "N", "N", "N", "N", "Al", "Al", "Al", "Al", "Al", "Ir", "Ir", "Ir", "Ir", "Ir", "Ir", "Ir", "Ir", "Ir", "Ir", "Ir", "Ir", "Ir", "Ir", "Ir", "Ir", "Ir", "Ir", "Ir", "Ir", "Ir", "Ir", "Ir", "Ir", "Ir", "Ir", "Ir", "Ir"], "cartesian_positions_angstrom": [[-3.109, 0.031, -14.851], [-6.99, 2.727, -14.842], [-6.992, 0.036, -14.842], [-3.109, 2.723, -14.775], [-5.038, 1.394, -13.434], [-1.179, 1.395, -13.433], [-5.044, -1.322, -13.414], [-1.174, 4.058, -13.414], [-6.95, 0.025, -12.181], [-7.032, 2.714, -12.181], [-3.109, 0.031, -12.183], [-3.11, 2.726, -12.026], [-4.552, 2.688, -10.261], [-1.66, 2.689, -10.262], [-6.246, -0.01, -10.224], [-7.732, 2.68, -10.224], [-3.106, 0.003, -10.135], [-6.145, 1.793, -9.702], [-0.068, 1.793, -9.7], [-1.54, 4.458, -9.69], [-4.673, -0.921, -9.69], [-3.106, 1.767, -9.545], [-6.191, 1.799, -7.792], [-0.021, 1.799, -7.791], [-1.543, 4.479, -7.778], [-4.67, -0.9, -7.778], [-3.106, 1.785, -7.686], [-6.221, 0.002, -7.194], [-7.756, -2.688, -7.194], [-3.106, -0.021, -7.162], [-4.664, 2.696, -7.153], [-1.548, 2.696, -7.153], [-6.215, 0.0, -5.287], [-3.106, -0.01, -5.266], [-4.664, 2.692, -5.262], [0.003, 0.0, -5.286], [-1.548, 2.692, -5.261], [0.002, 1.791, -4.682], [-4.663, -0.896, -4.678], [-6.215, 1.791, -4.682], [-1.549, 4.484, -4.678], [-3.106, 1.791, -4.683], [0.0, 1.793, -2.781], [-4.659, -0.897, -2.781], [-6.212, 1.793, -2.781], [-1.553, 4.483, -2.781], [-3.106, 1.793, -2.781], [-6.212, 0.0, -2.193], [-3.106, 0.0, -2.193], [-4.659, 2.69, -2.193], [0.0, 0.0, -2.193], [-1.553, 2.69, -2.193], [-6.212, 0.0, -0.294], [-3.106, 0.0, -0.294], [-4.659, 2.69, -0.294], [0.0, 0.0, -0.294], [-1.553, 2.69, -0.294], [0.0, 1.793, 0.294], [-4.659, -0.897, 0.294], [-6.212, 1.793, 0.294], [-1.553, 4.483, 0.294], [-3.106, 1.793, 0.294], [0.0, 1.793, 2.193], [-4.659, -0.897, 2.193], [-6.212, 1.793, 2.193], [-1.553, 4.483, 2.193], [-3.106, 1.793, 2.193], [-6.212, 0.0, 2.781], [-3.106, 0.0, 2.781], [-4.659, 2.69, 2.781], [0.0, 0.0, 2.781], [-1.553, 2.69, 2.781], [-6.21, 0.001, 4.685], [-3.108, 0.001, 4.685], [-4.659, 2.69, 4.695], [0.0, -0.001, 4.692], [-1.553, 2.689, 4.692], [0.006, 1.795, 5.259], [-4.659, -0.892, 5.263], [-6.212, 1.79, 5.269], [-1.559, 4.485, 5.26], [-3.106, 1.79, 5.268], [-7.748, -0.893, 7.171], [-1.569, 4.486, 7.172], [-4.658, -0.887, 7.181], [-3.102, 1.788, 7.188], [-6.213, 1.788, 7.189], [-0.013, 0.002, 7.722], [-1.538, 2.691, 7.722], [-4.657, 2.702, 7.735], [-6.204, -0.003, 7.762], [-3.114, -0.003, 7.763], [-0.046, -0.014, 9.624], [-1.505, 2.674, 9.626], [-4.656, 2.699, 9.635], [-6.185, -0.014, 9.718], [-3.138, -0.014, 9.719], [-6.22, 1.826, 10.183], [-3.098, 1.824, 10.188], [-1.55, 4.438, 10.283], [-7.769, -0.945, 10.293], [-4.66, -0.965, 10.451], [-6.545, 0.261, 12.247], [-2.717, 0.261, 12.255], [-6.583, 2.995, 12.367], [-2.68, 2.994, 12.367], [-4.631, -1.077, 13.516], [-0.767, 1.63, 13.528], [-0.732, 4.322, 13.536], [-4.635, 1.641, 13.59], [-6.583, 0.28, 14.87], [-2.681, 0.281, 14.876], [-2.696, 2.968, 15.01], [-6.571, 2.967, 15.015], [-0.753, 4.315, 16.29], [-4.634, -1.053, 16.283], [-0.749, 1.626, 16.288], [-4.634, 1.617, 16.311], [-2.693, 0.282, 17.65], [-6.575, 0.282, 17.65], [-2.697, 2.97, 17.673], [-6.572, 2.97, 17.675], [-4.634, 1.624, 19.03], [-0.752, 4.315, 18.978], [-4.634, -1.059, 18.971], [-0.752, 1.626, 18.978], [-6.578, 2.972, 20.372], [-2.692, 0.279, 20.373], [-6.577, 0.279, 20.373], [-2.69, 2.972, 20.373]]}, "structure_relaxed_in_r2scan": {"lattice_angstrom": [[0.0, 5.38, 0.0], [-7.765, -2.69, 0.0], [-1.538, -1.123, 36.564]], "species": ["Ir", "Ir", "Ir", "Ir", "Ir", "Ir", "Ir", "Ir", "Ir", "Ir", "Ir", "Ir", "N", "N", "N", "N", "N", "Al", "Al", "Al", "Al", "Al", "N", "N", "N", "N", "N", "Al", "Al", "Al", "Al", "Al", "N", "N", "N", "N", "N", "Al", "Al", "Al", "Al", "Al", "N", "N", "N", "N", "N", "Al", "Al", "Al", "Al", "Al", "N", "N", "N", "N", "N", "Al", "Al", "Al", "Al", "Al", "N", "N", "N", "N", "N", "Al", "Al", "Al", "Al", "Al", "N", "N", "N", "N", "N", "Al", "Al", "Al", "Al", "Al", "N", "N", "N", "N", "N", "Al", "Al", "Al", "Al", "Al", "N", "N", "N", "N", "N", "Al", "Al", "Al", "Al", "Al", "Ir", "Ir", "Ir", "Ir", "Ir", "Ir", "Ir", "Ir", "Ir", "Ir", "Ir", "Ir", "Ir", "Ir", "Ir", "Ir", "Ir", "Ir", "Ir", "Ir", "Ir", "Ir", "Ir", "Ir", "Ir", "Ir", "Ir", "Ir"], "cartesian_positions_angstrom": [[-3.104, 0.067, -14.804], [-6.977, 2.746, -14.79], [-6.981, 0.055, -14.793], [-3.096, 2.756, -14.75], [-5.021, 1.409, -13.407], [-1.177, 1.407, -13.412], [-5.038, -1.291, -13.38], [-1.163, 4.094, -13.375], [-6.97, 0.058, -12.162], [-6.995, 2.745, -12.156], [-3.091, 0.058, -12.167], [-3.099, 2.748, -12.012], [-4.556, 2.689, -10.247], [-1.657, 2.688, -10.244], [-6.251, -0.012, -10.204], [-7.725, 2.678, -10.203], [-3.107, 0.003, -10.121], [-6.142, 1.785, -9.697], [-0.07, 1.786, -9.699], [-1.537, 4.458, -9.69], [-4.676, -0.921, -9.69], [-3.107, 1.768, -9.545], [-6.191, 1.8, -7.779], [-0.021, 1.8, -7.78], [-1.542, 4.48, -7.766], [-4.671, -0.9, -7.766], [-3.106, 1.786, -7.68], [-6.22, 0.003, -7.193], [-7.757, -2.687, -7.193], [-3.106, -0.02, -7.163], [-4.664, 2.696, -7.152], [-1.549, 2.696, -7.153], [-6.215, 0.002, -5.281], [-3.106, -0.01, -5.262], [-4.664, 2.692, -5.257], [0.002, 0.002, -5.282], [-1.549, 2.692, -5.257], [0.003, 1.792, -4.684], [-4.663, -0.895, -4.681], [-6.215, 1.792, -4.684], [-1.549, 4.484, -4.681], [-3.106, 1.791, -4.686], [0.0, 1.793, -2.781], [-4.659, -0.897, -2.781], [-6.212, 1.793, -2.781], [-1.553, 4.483, -2.781], [-3.106, 1.793, -2.781], [-6.212, 0.0, -2.193], [-3.106, 0.0, -2.193], [-4.659, 2.69, -2.193], [0.0, 0.0, -2.193], [-1.553, 2.69, -2.193], [-6.212, 0.0, -0.294], [-3.106, 0.0, -0.294], [-4.659, 2.69, -0.294], [0.0, 0.0, -0.294], [-1.553, 2.69, -0.294], [0.0, 1.793, 0.294], [-4.659, -0.897, 0.294], [-6.212, 1.793, 0.294], [-1.553, 4.483, 0.294], [-3.106, 1.793, 0.294], [0.0, 1.793, 2.193], [-4.659, -0.897, 2.193], [-6.212, 1.793, 2.193], [-1.553, 4.483, 2.193], [-3.106, 1.793, 2.193], [-6.212, 0.0, 2.781], [-3.106, 0.0, 2.781], [-4.659, 2.69, 2.781], [0.0, 0.0, 2.781], [-1.553, 2.69, 2.781], [-6.21, 0.002, 4.678], [-3.107, 0.002, 4.678], [-4.658, 2.69, 4.69], [-0.001, -0.0, 4.685], [-1.552, 2.69, 4.685], [0.007, 1.795, 5.266], [-4.658, -0.891, 5.268], [-6.213, 1.79, 5.272], [-1.559, 4.485, 5.268], [-3.103, 1.79, 5.273], [-7.747, -0.894, 7.167], [-1.57, 4.486, 7.169], [-4.658, -0.886, 7.17], [-3.098, 1.788, 7.179], [-6.217, 1.789, 7.178], [-0.015, 0.001, 7.745], [-1.535, 2.69, 7.746], [-4.657, 2.7, 7.74], [-6.201, -0.002, 7.781], [-3.116, -0.003, 7.784], [-0.051, -0.016, 9.634], [-1.497, 2.673, 9.636], [-4.656, 2.689, 9.614], [-6.174, -0.01, 9.713], [-3.146, -0.011, 9.722], [-6.214, 1.833, 10.208], [-3.099, 1.833, 10.212], [-1.562, 4.445, 10.31], [-7.75, -0.937, 10.316], [-4.664, -0.981, 10.445], [-6.57, 0.262, 12.339], [-2.7, 0.262, 12.34], [-6.586, 2.992, 12.404], [-2.695, 2.988, 12.404], [-4.635, -1.074, 13.603], [-0.782, 1.626, 13.615], [-0.727, 4.322, 13.614], [-4.639, 1.64, 13.632], [-6.58, 0.284, 14.967], [-2.702, 0.281, 14.969], [-2.699, 2.971, 15.061], [-6.578, 2.976, 15.062], [-0.755, 4.315, 16.338], [-4.637, -1.056, 16.329], [-0.756, 1.624, 16.341], [-4.639, 1.628, 16.36], [-2.691, 0.287, 17.71], [-6.584, 0.283, 17.703], [-2.701, 2.974, 17.721], [-6.574, 2.969, 17.728], [-4.637, 1.626, 19.073], [-0.757, 4.316, 19.044], [-4.638, -1.058, 19.032], [-0.755, 1.626, 19.049], [-6.581, 2.976, 20.423], [-2.697, 0.277, 20.422], [-6.578, 0.279, 20.419], [-2.696, 2.974, 20.424]]}}], "run_times": ["structure search with the learned potential PET-MAD, 5 runs (77 to 181 atoms): 372 to 1,295 s each on 16 vCPUs (AMD EPYC, Intel Xeon).", "r²SCAN relaxation in our DFT code, 4 runs (77 to 181 atoms): 157 to 647 s each on 16 vCPUs (AMD EPYC).", "r²SCAN single point in our DFT code (77 atoms): 167 s on 16 vCPUs (AMD EPYC).", "r²SCAN single point in our DFT code, 3 runs (130 to 181 atoms): 121 to 279 s each on 16 vCPUs (AMD EPYC)."]}